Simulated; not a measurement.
{"formula": "Lu2Ru0.75Sn1.25O7", "space_group": "Fd-3m", "property": "random alloy", "of": {"alloy": "Lu2(Ru1-xSnx)2O7", "x": 0.625}, "method": {"name": "r²SCAN on a special quasirandom cell of 88 atoms, at 0 K and without the entropy of mixing; the gap is HSE06's without spin–orbit coupling, from that cell's highest filled level to its lowest empty one", "program": "The DFT code, and icet 4.0 for the arrangement", "known_error": "In our one test on a magnet of a 4d or 5d metal HSE06's gap was about 2 eV wider than the measured one, and in 44 magnetic insulators of 3d metals it missed by 0.7 eV on average."}, "notes": ["The gap is that of one small arrangement, whose outermost levels may lie on a few atoms, so it can differ in a larger cell.", "In our tests two codes' mixing energies differed by up to 1.3 meV per atom, which here would be 0.03 eV in the interaction parameter.", "Without a U, r²SCAN's gap in a compound with moments on an open d shell can be several times too narrow, or missing.", "HSE06 can hold up the moments of an open d shell, and open a false gap in a compound that is really a metal, or make a real gap far too wide.", "r²SCAN can choose the wrong magnetic order for an end member, or give one to a crystal that really has none.", "Spin–orbit coupling is left out, though it is strong on Ru, and can change or remove the moments, and with them the order and any gap.", "The distances are means over each shared site's 6 nearest atoms."], "values": {"band_gap_eV": 2.3, "mixing_energy_meV_per_atom": 7.7, "interaction_parameter_eV_per_shared_site": 0.181, "formation_energy_eV_per_atom": -2.646, "net_spin_moment_μB_per_atom": 0.0, "mean_sizes_of_spin_moments_in_atomic_spheres_μB": {"Ru": 1.22}, "density_g_per_cm3": 8.57, "volume_Å3_per_atom": 12.08, "volume_above_vegards_law_percent": 0.0, "mean_nearest_neighbour_distances_Å": {"Ru–O": 2.0, "Sn–O": 2.04}}, "structure": {"origin_choice": 2, "cell": {"a": 10.206}, "sites": [["Lu", "16c", 0, 0, 0], [{"Ru": 0.375, "Sn": 0.625}, "16d", 0.5, 0.5, 0.5], ["O", "8a", 0.125, 0.125, 0.125], ["O", "48f", 0.4098, 0.125, 0.125]], "relaxed_in": "r²SCAN", "starting_structure": "one between the relaxed Lu2Ru2O7 and Lu2Sn2O7, both begun in the structure of Lu2Ru2O7, which is a calculated one from the Materials Project"}, "ground_state": {"method": "r²SCAN", "program": "dft", "energy_above_hull_meV_per_atom": 8}, "notes_on_the_results": {"notes": ["The cell's spins were started in the antiferromagnetic order that was found for Lu2Ru2O7. No other start was tried, so a lower state may exist, and a real alloy's spins may be disordered. The mixing energy is taken from each end member's own lowest state, which for Lu2Sn2O7 has no moments.", "The search for the arrangement kept half of the Sn atoms on the sites of each direction of spin, as a random alloy has them on average. The cell is partly ordered, since its pairs' correlations miss a random alloy's by up to 0.56, so its mixing energy may differ from a random alloy's.", "The structure is the supercell's average, in Lu2Ru2O7's symmetry, and the atoms lie up to 0.07 Å from its sites. A learned potential took the relaxation's first steps, and DFT finished it.", "The formation energy is relative to hcp Lu (ferromagnetic in r²SCAN, unlike the real metal; the moments lower that metal by about 25 meV per Lu atom), hcp Ru, grey Sn and O₂ molecules."]}, "run_times": {"this_property": ["r²SCAN single point, 4 runs (22 atoms): from 10 s (5×5×5 k-mesh, light settings) to 20 s (128 k-points, spin-polarised, light settings) on 4 vCPUs (AMD EPYC), summing to 62 s.", "r²SCAN single point, 11 runs (spin-polarised): from 8 s (22 atoms, 5×5×5 k-mesh, light settings) to 18 min (88 atoms, 45 k-points) on 16 vCPUs, summing to 22 min.", "r²SCAN relaxation, 4 runs (spin-polarised): from 13 s (22 atoms, 6×6×6 k-mesh, 5 steps) to 7.1 min (88 atoms, 3×3×3 k-mesh, 5 steps) on 16 vCPUs (AMD EPYC), summing to 10 min.", "r²SCAN single point with band energies, 5 runs (spin-polarised): from 51 s (44 atoms, 72 k-points, bands at 8 k-points) to 63 min (88 atoms, 45 k-points, bands at 64 k-points) on 16 vCPUs, summing to 1.8 h.", "The learned potential PET-MAD, first guess at the structure, which DFT may not use (22 atoms): 9 s on 4 vCPUs (AMD EPYC).", "r²SCAN single point, 2 runs (22 atoms): 19 s (5×5×5 k-mesh) and 34 s (4×4×4 k-mesh, spin-polarised) on 4 vCPUs (Intel Xeon).", "r²SCAN relaxation (22 atoms, 4×4×4 k-mesh, 4 steps): 36 s on 4 vCPUs (Intel Xeon).", "r²SCAN single point with band energies, 2 runs (22 atoms, 4×4×4 k-mesh): 17 s (bands at 2 k-points) and 22 s (bands at 20 k-points) on 4 vCPUs (Intel Xeon).", "The learned potential PET-OMat, relaxations of the shaken end members, with the choice of their supercell (88 atoms): 24 s on 4 vCPUs (Intel Xeon).", "icet and the learned potential PET-OMat, search for a special quasirandom structure, and its relaxation to start DFT from, 2 runs (88 atoms): 32 to 55 s each on 4 vCPUs.", "HSE06 single point (88 atoms, 8 k-points, spin-polarised): 5.0 min on 32 vCPUs (Intel Xeon).", "Together these used 40 vCPU-hours.", "Its runs, timed or not, include those on its pure end members."]}}